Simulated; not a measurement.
{"formula": "Ru2HfSn", "space_group": "Fm-3m", "property": "relaxed structure and ground state", "method": {"name": "rVV10", "program": "VASP 6.6.1", "in_general": "The crystal is relaxed with density functional theory in VASP, a plane-wave PAW code, using rVV10, a nonlocal van der Waals functional, with spin. DFT starts from a learned potential's guess (PET-MAD or PET-OMat) where that lies near the starting structure, and from the starting structure too where the guess goes far. A few collinear magnetic orders are tried wherever a moment survives, and the relaxation keeps the starting symmetry unless such an order lowers it. All this is at 0 K, for perfectly ordered crystals, without zero-point energy, spin–orbit coupling or a Hubbard U. VASP gives the energies, forces and stresses, and our own optimiser moves the atoms and the cell, with the stress corrected for the finite cutoff."}, "values": {"volume_Å3_per_atom": 17.09, "density_g_per_cm3": 12.13, "formation_energy_eV_per_atom": -0.562, "band_gap_eV": 0.0, "magnetic_order": "none"}, "structure": {"cell": {"a": 6.491}, "sites": [["Ru", "8c", 0.25, 0.25, 0.25], ["Hf", "4a", 0, 0, 0], ["Sn", "4b", 0.5, 0.5, 0.5]], "relaxed_in": "rVV10", "starting_structure": "a calculated one from the Materials Project", "before_relaxation": {"space_group": "Fm-3m", "cell": {"a": 6.402}, "sites": [["Ru", "8c", 0.25, 0.25, 0.25], ["Hf", "4a", 0, 0, 0], ["Sn", "4b", 0.5, 0.5, 0.5]]}}, "notes_on_the_results": {"notes": ["Relaxed Ru₂HfSn: space group Fm-3m, 4 atoms in the primitive cell, 17.09 Å³ per atom, 12.13 g/cm³", "Neighbours: Ru has 4 Sn at 2.81 Å, 4 Hf at 2.81 Å and 6 Ru at 3.25 Å. Hf has 8 Ru at 2.81 Å and 6 Sn at 3.25 Å. Sn has 8 Ru at 2.81 Å and 6 Hf at 3.25 Å.", "Formation energy: −0.562 eV per atom, from hcp Ru (space group P6_3/mmc), hcp Hf (space group P6_3/mmc) and grey Sn (space group Fd-3m).", "Magnetism: no moments. No lower state came from starting with parallel spins.", "Band gap (rVV10): none, as the valence and conduction bands overlap, by at least 0.24 eV. The density of states at the Fermi level, averaged over about 0.1 eV, is 0.06 per eV per atom."]}, "run_times": {"this_calculation": ["The learned potential PET-MAD, first guess at the structure, which DFT may not use (4 atoms): 13 s on 4 vCPUs (AMD EPYC).", "VASP, rVV10 single point, 3 runs (4 atoms, light settings): from 19 s (7×7×7 k-mesh) to 25 s (7×7×7 k-mesh, spin-polarised) on 16 vCPUs, summing to 68 s.", "The learned potential PET-OMat, finite-difference Hessian to precondition DFT's relaxation, 2 runs (4 atoms): 10 to 11 s each on 4 vCPUs (AMD EPYC).", "VASP, rVV10 relaxation, 2 runs (4 atoms, 3 steps): 1.9 min (7×7×7 k-mesh) and 2.1 min (12×12×12 k-mesh) on 16 vCPUs.", "VASP, rVV10 single point with band energies (4 atoms, 9×9×9 k-mesh, bands at 259 k-points): 98 s on 16 vCPUs (Intel Xeon).", "Together these used 1.8 vCPU-hours."]}}